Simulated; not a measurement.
{"what": "The passage of one Mg atom through monolayer h-BN with a four-atom hole (one N and its three neighbours) whose 6 rim atoms are replaced by O.", "series": ["Metals through monolayer h-BN with a four-atom hole (one N and its three neighbours) whose 6 rim atoms are replaced by O (the metal changes)", "Mg through openings in monolayer h-BN (the opening changes)"], "method": "Plane-wave PAW DFT in our DFT code, with a smooth cutoff about 540 eV, Gaussian smearing of 0.01 eV, a dipole correction and a search for lower electronic states at each minimum and top. Structures, and every value that names no other method, are from r²SCAN+rVV10 on Γ alone, at its own lattice constant. The values of HSE06+rVV10, rev-vdW-DF2, RPBE are single points at those structures, and not their own minima or saddles. HSE06's rVV10 has our DFT code's own fitted damping. RPBE has no dispersion. The periodic cell is neutral, with one guest, and the sheet free-standing, with no substrate, metal film or field. Energies are static, with no zero-point or thermal terms, and with collinear spin and no spin–orbit coupling.", "search": "The learned potential PET-MAD-S 1.6 proposed the structures: it dropped the atom on up to ten spots of each face (or of one, where they're alike) and put it at 16 random places in the sheet, all within 3.1 Å of the defect's middle. The minima and tops given here were then relaxed in r²SCAN+rVV10, with every atom free and the cell fixed, the tops by a climbing elastic band. The atom was also dropped into the widest channel, and straight over the potential's best landing, in r²SCAN+rVV10 itself. The path is the lowest over all those hops, which may be joined through copies by symmetry. Hops that looked far lower than the highest weren't climbed. No path was tried on which the atom stays behind in place of one of the sheet's, so a lower route may exist.", "lab_check": "The barriers are unchecked, as we found no measured one for a metal's passage through a known opening. Against related measurements, mostly on supported sheets or bulk crystals, r²SCAN+rVV10 missed two of our marks. Taking a top under the free atom's energy plus 0.3 eV as passable, it gave 4 of 5 reported outcomes (3 of them inferred with DFT's help), but not the only one that was blocked, Au at bilayer silica. For K on graphene it gave a binding 46% (0.46 eV) stronger, and a height just over 7% lower, than those on graphite, against marks of 25% and 7%. It met our marks on 6 bond lengths in graphene's holes (1.2% off on average; 4 are EXAFS fits of N-doped carbon powders) and on adatoms' sites and magnetism (5 of 6 right, but not Co's site).", "known_errors": "The search can miss a lower path or minimum. A second one, with other random starts and twice the effort, moved 5 of 58 random cases' barriers by over 0.1 eV: one down by 0.4 eV (53%), and four up by 8 to 14%. Another learned potential led DFT to a barrier over 0.1 eV lower in 2 of 27 (by 4 to 5%), and to such a deeper minimum in 1 of 28 (by 7% of its binding). Cells about twice as large moved 10 barriers by 0.05 eV on average (1.5% of their mean, but 45% of the smallest), and their binding energies by up to 7%, though the cases that depend most on the k-mesh weren't among them. In 4 cases VASP, on the same structures, differed by up to 0.02 eV in the barrier (at most 8%) and up to 0.13 eV in the binding energy (29% of that one).", "definitions": "A minimum counts if the guest has pulled none of the sheet's atoms from its place and lies within 3.9 Å of the defect's axis, or else only where no other was found. A landing is the lowest such one that an atom dropped from that side relaxed into, which can lie within the sheet, or at which the proposed paths stopped at over 0.5 Å from the middle on that side, if the way from there has the same top. A barrier is the path's top over that landing, so it leaves out the energy to get away again afterwards. The binding energy is the free atom's and the empty sheet's, less that of the deepest minimum that counts, which needn't lie on the path. A height is over the sheet's middle plane, as that lies about the atom. The solid metal is hcp Mg.", "doubts": ["Some of these results are doubtful; see the notes after them."], "empty_sheet": {"cell": "B33O6N29", "unstrained_lattice_constant_A": 2.499, "faces_are_alike": true, "widest_straight_channel_radius_to_the_nuclei_A": 2.56, "buckling_A": 0.01, "cell_moment_muB": {"r²SCAN+rVV10": 0.0, "HSE06+rVV10": 0.0, "rev-vdW-DF2": 0.0, "RPBE": 0.0}, "highest_filled_and_lowest_empty_level_from_the_upper_vacuum_eV": {"r²SCAN+rVV10": [-6.24, -0.85], "HSE06+rVV10": [-6.8, -1.04]}, "about": "This is the lowest form that was found from starts near the plain cut. One whose atoms have hopped to other sites could be lower.", "largest_move_as_the_opening_relaxed_A": 0.1}, "free_atom_moment_muB": {"r²SCAN+rVV10": 0.0, "HSE06+rVV10": 0.0, "rev-vdW-DF2": 0.0, "RPBE": 0.0}, "energies": {"barrier_from_above_eV": {"r²SCAN+rVV10": 0.92, "HSE06+rVV10": 1.02, "rev-vdW-DF2": 0.92, "RPBE": 1.3}, "binding_energy_eV": {"r²SCAN+rVV10": 0.21, "HSE06+rVV10": 0.23, "rev-vdW-DF2": 0.2, "RPBE": -0.05}, "top_over_the_free_atom_eV": {"r²SCAN+rVV10": 0.71, "HSE06+rVV10": 0.79, "rev-vdW-DF2": 0.72, "RPBE": 1.35}, "deepest_minimum_over_the_solid_metal_eV": {"r²SCAN+rVV10": 1.6}, "top_over_the_solid_metal_eV": {"r²SCAN+rVV10": 2.52}, "deepest_minimum_over_an_adatom_on_the_perfect_sheet_eV": {"r²SCAN+rVV10": -0.07, "HSE06+rVV10": -0.07, "rev-vdW-DF2": -0.05, "RPBE": 0.0}, "top_over_an_adatom_on_the_perfect_sheet_eV": {"r²SCAN+rVV10": 0.85, "HSE06+rVV10": 0.95, "rev-vdW-DF2": 0.87, "RPBE": 1.3}}, "agreement": {"barrier_from_above": "The 4 functionals span 0.38 eV (41% of r²SCAN+rVV10's value), and agree on the sign.", "binding_energy": "The 4 functionals span 0.28 eV (133% of r²SCAN+rVV10's value), and differ in sign.", "top_over_the_free_atom": "The 4 functionals span 0.64 eV (90% of r²SCAN+rVV10's value), and agree on the sign."}, "rates": {"about": "log₁₀ of the passages a second of an atom at the upper landing, by Arrhenius's law with an assumed, and not calculated, attempt frequency of 10¹³ per second. It leaves out getting away on the far side, and the atom's leaving by easier ways.", "at_100_C": {"r²SCAN+rVV10": 0.6, "HSE06+rVV10": -0.8, "rev-vdW-DF2": 0.6, "RPBE": -4.6, "spread_in_decades": 5.1}, "at_400_C": {"r²SCAN+rVV10": 6.1, "HSE06+rVV10": 5.4, "rev-vdW-DF2": 6.1, "RPBE": 3.3, "spread_in_decades": 2.8}}, "landing_from_above": {"height_A": 2.48, "nearest_neighbours_A": {"O": [3.54, 3.55, 3.56, 3.57, 3.58, 3.58], "B": [3.82, 3.84, 3.86]}, "guest_hirshfeld_moment_muB": 0.0, "guest_bader_charge_e": 0.09, "largest_move_of_a_sheet_atom_A": 0.04, "cell_moment_muB": {"r²SCAN+rVV10": 0.0, "HSE06+rVV10": 0.0, "rev-vdW-DF2": 0.0, "RPBE": 0.0}, "highest_filled_and_lowest_empty_level_from_the_upper_vacuum_eV": {"r²SCAN+rVV10": [-4.16, -1.11], "HSE06+rVV10": [-4.38, -1.28]}}, "top_of_the_path": {"height_A": 0.0, "nearest_neighbours_A": {"O": [2.55, 2.55, 2.56, 2.56, 2.56, 2.57], "B": [2.95, 2.96, 2.96]}, "guest_hirshfeld_moment_muB": 0.0, "guest_bader_charge_e": 0.54, "largest_move_of_a_sheet_atom_A": 0.03, "cell_moment_muB": {"r²SCAN+rVV10": 0.0, "HSE06+rVV10": 0.0, "rev-vdW-DF2": 0.0, "RPBE": 0.0}, "highest_filled_and_lowest_empty_level_from_the_upper_vacuum_eV": {"r²SCAN+rVV10": [-2.2, -1.21], "HSE06+rVV10": [-2.36, -1.32]}, "energy_of_bending_the_sheet_alone_eV": 0.06}, "path": {"about": "From above to below, in r²SCAN+rVV10. Energies count from the landing from above, and the images' include the smearing's entropy.", "steps": [{"minimum_eV": 0.0, "height_A": 2.48, "nearest_neighbours_A": {"O": [3.54, 3.55, 3.56, 3.57, 3.58, 3.58], "B": [3.82, 3.84, 3.86]}}, {"hop": "climbed", "top_eV": 0.92, "images_height_A": [2.48, 2.01, 1.35, 0.64, 0.0, -0.63, -1.38, -2.02, -2.48], "images_eV": [0.0, 0.04, 0.26, 0.74, 0.99, 0.75, 0.24, 0.04, 0.0], "images_cell_moment_muB": [0, 0, 0, 0, 0, 0, 0, 0, 0]}, {"minimum_eV": 0.0, "height_A": -2.48, "nearest_neighbours_A": {"O": [3.54, 3.55, 3.56, 3.57, 3.58, 3.58], "B": [3.82, 3.84, 3.86]}}], "crosses_this_far_from_the_axis_A": 0.0}, "structures": {"about": "Cartesian positions in Å, from r²SCAN+rVV10, of the guest and of 24 of the sheet's atoms about its way.", "cell": [[14.996, 0.0, 0.0], [-7.498, 12.987, 0.0], [0.0, 0.0, 14.0]], "empty": ["B -2.44 2.88 0.00", "O -1.20 2.26 0.00", "B 1.28 -3.55 0.00", "N 2.50 -4.32 0.00", "O 1.35 -2.17 0.00", "O 2.56 -0.09 0.00", "B 0.00 2.93 0.00", "O 1.20 2.26 0.00", "N 0.00 4.36 0.00", "B 2.53 -1.46 0.00", "N 3.78 -2.18 0.00", "B 3.71 0.67 0.00", "N 4.99 -0.01 0.00", "B 2.44 2.88 0.00", "N 3.68 2.13 0.00", "N 2.49 4.33 0.00", "N -3.78 -2.18 0.00", "B -3.71 0.67 0.00", "O -2.56 -0.09 0.00", "N -3.68 2.13 0.00", "B -1.28 -3.55 0.00", "N 0.00 -4.25 0.00", "B -2.53 -1.46 0.00", "O -1.35 -2.17 0.00"], "landing_from_above": ["Mg 0.02 -0.06 2.47", "B -2.44 2.88 0.02", "O -1.20 2.26 0.02", "B 1.28 -3.55 -0.02", "N 2.50 -4.32 -0.02", "O 1.35 -2.17 -0.04", "O 2.55 -0.09 -0.03", "B 0.00 2.93 0.03", "O 1.20 2.26 0.02", "N 0.00 4.36 0.03", "B 2.54 -1.46 -0.03", "N 3.78 -2.18 -0.03", "B 3.71 0.67 -0.01", "N 4.99 -0.01 -0.01", "B 2.44 2.88 0.02", "N 3.68 2.13 0.01", "N 2.49 4.33 0.02", "N -3.78 -2.18 -0.02", "B -3.71 0.67 -0.01", "O -2.55 -0.09 -0.02", "N -3.68 2.13 0.01", "B -1.28 -3.55 -0.02", "N 0.00 -4.25 -0.02", "B -2.54 -1.46 -0.03", "O -1.35 -2.17 -0.03"], "top_of_the_path": ["Mg 0.01 0.00 0.00", "B -2.44 2.89 0.00", "O -1.19 2.26 0.00", "B 1.28 -3.56 0.00", "N 2.50 -4.32 0.00", "O 1.36 -2.17 0.00", "O 2.56 -0.10 0.00", "B 0.00 2.96 0.00", "O 1.19 2.26 0.00", "N 0.00 4.37 0.00", "B 2.56 -1.48 0.00", "N 3.79 -2.19 0.00", "B 3.72 0.67 0.00", "N 5.00 -0.01 0.00", "B 2.44 2.89 0.00", "N 3.68 2.13 0.00", "N 2.49 4.33 0.00", "N -3.79 -2.19 0.00", "B -3.72 0.67 0.00", "O -2.56 -0.10 0.00", "N -3.68 2.13 0.00", "B -1.28 -3.56 0.00", "N 0.00 -4.25 0.00", "B -2.56 -1.48 0.00", "O -1.36 -2.17 0.00"]}, "notes_on_the_results": {"doubts": ["At the top an electronic state lies 0.07 eV under the one that the band followed. Its energy is given, though the structure isn't that state's own saddle."]}, "run_times": ["relaxation with r²SCAN+rVV10 in our DFT code (2 atoms): 4 s on 8 vCPUs (AMD EPYC).", "starting structures, relaxed by the learned potential PET-MAD-S 1.6 (68 atoms): 58 s on 4 vCPUs (AMD EPYC).", "r²SCAN+rVV10 relaxations in our DFT code, with searches for lower electronic states, 10 runs (68 to 69 atoms): 30 to 616 s each on 16 vCPUs (AMD EPYC, Intel Xeon).", "a search for resting places and paths, by the learned potential PET-MAD-S 1.6 (69 atoms): 125 s on 8 vCPUs (AMD EPYC).", "r²SCAN+rVV10 climbing elastic band in our DFT code, with a search for lower electronic states at its top, 2 runs (69 atoms): 344 to 615 s each on 16 vCPUs (AMD EPYC, Intel Xeon).", "single points in our DFT code, with searches for lower electronic states, by r²SCAN+rVV10, rev-vdW-DF2, RPBE, 4 runs (1 to 69 atoms): 46 to 298 s each on 16 vCPUs (AMD EPYC, Intel Xeon).", "HSE06+rVV10 single point in our DFT code, started from r²SCAN+rVV10's, with searches for lower electronic states, 3 runs (68 to 69 atoms): 20 to 38 s each on one H100.", "single points in our DFT code, with searches for lower electronic states, by r²SCAN+rVV10 (68 atoms): 37 s on 16 vCPUs (AMD EPYC).", "HSE06+rVV10 single point in our DFT code, started from r²SCAN+rVV10's, with searches for lower electronic states (1 atoms): 12 s on one H200.", "r²SCAN+rVV10 relaxation of the solid metal in our DFT code (2 atoms): 24 s on 8 vCPUs (AMD EPYC)."]}